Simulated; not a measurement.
{"formula": "SrLa5F17", "space_group": "Cm", "property": "electric field gradients and quadrupole couplings", "method": {"name": "r²SCAN", "program": "dft", "known_error": "In our tests on 74 crystals, 83 quadrupole couplings of various elements lay typically 10% from the measured ones, and within 25% four times in five, though small ones can be far off."}, "notes": ["The gradients are for atoms at rest. Vzz is the tensor's principal value of largest size. A coupling is the size of eQVzz/h, for the isotope's tabulated quadrupole moment Q (Stone, IAEA, INDC(NDS)-0833, 2021). A site's number counts its element's sites in the structure's order.", "The remaining notes are on the crystal's structure and ground state.", "The gap of a halide in r²SCAN is typically 25 to 35% too narrow, by our tests."], "caution": "Some of these results are doubtful; see the notes after them.", "structure": {"cell": {"a": 7.11, "b": 12.585, "c": 7.345, "beta": 90.36}, "sites": [["Sr", "2a", -0.0013, 0, -0.0011], ["La", "2a", 0.3422, 0, 0.4693], ["La", "4b", 0.006, 0.3367, 0.9632], ["La", "4b", 0.3191, 0.3262, 0.4651], ["F", "2a", 0.0234, 0, 0.3502], ["F", "2a", 0.2686, 0, 0.783], ["F", "2a", 0.3804, 0, 0.1366], ["F", "2a", 0.6597, 0, 0.8869], ["F", "2a", 0.6791, 0, 0.4496], ["F", "4b", 0.0099, 0.3497, 0.6342], ["F", "4b", 0.1547, 0.163, 0.5162], ["F", "4b", 0.1725, 0.1732, 0.0171], ["F", "4b", 0.2997, 0.3619, 0.147], ["F", "4b", 0.3541, 0.3225, 0.7928], ["F", "4b", 0.4763, 0.1832, 0.3004]], "relaxed_in": "r²SCAN", "starting_structure": "a calculated one from the Alexandria database"}, "values": {"sites": {"Sr": {"Vzz_1e21_V_per_m2": 7.58, "asymmetry": 0.26, "isotope": "87Sr", "quadrupole_coupling_size_MHz": 55.9, "highest_NQR_line_MHz": 9.26}, "La1": {"Vzz_1e21_V_per_m2": 7.67, "asymmetry": 0.39, "Vzz_axis": "along b", "isotope": "139La", "quadrupole_coupling_size_MHz": 38.2, "highest_NQR_line_MHz": 8.07}, "La2": {"Vzz_1e21_V_per_m2": 2.72, "asymmetry": 0.66, "Vzz_axis": "at 67° to its shortest bond (to F)", "isotope": "139La", "quadrupole_coupling_size_MHz": 13.6, "highest_NQR_line_MHz": 2.78}, "La3": {"Vzz_1e21_V_per_m2": 9.38, "asymmetry": 0.47, "Vzz_axis": "at 75° to its shortest bond (to F)", "isotope": "139La", "quadrupole_coupling_size_MHz": 46.7, "highest_NQR_line_MHz": 9.79}, "F1": {"Vzz_1e21_V_per_m2": 1.37, "asymmetry": 0.21}, "F2": {"Vzz_1e21_V_per_m2": -1.39, "asymmetry": 0.34}, "F3": {"Vzz_1e21_V_per_m2": 1.48, "asymmetry": 0.95}, "F4": {"Vzz_1e21_V_per_m2": -2.26, "asymmetry": 0.59}, "F5": {"Vzz_1e21_V_per_m2": -3.27, "asymmetry": 0.23}, "F6": {"Vzz_1e21_V_per_m2": -1.7, "asymmetry": 0.04}, "F7": {"Vzz_1e21_V_per_m2": -2.63, "asymmetry": 0.05}, "F8": {"Vzz_1e21_V_per_m2": -2.13, "asymmetry": 0.86}, "F9": {"Vzz_1e21_V_per_m2": 2.12, "asymmetry": 0.63}, "F10": {"Vzz_1e21_V_per_m2": 1.77, "asymmetry": 0.34}, "F11": {"Vzz_1e21_V_per_m2": 0.54, "asymmetry": 0.37}}}, "ground_state": {"method": "r²SCAN", "program": "dft", "energy_above_hull_meV_per_atom": 28, "magnetic_order": "none"}, "notes_on_the_results": {"notes": ["Where the asymmetry is near 1, Vzz's sign and axis say little."]}, "run_times": {"this_property": ["r²SCAN single point with electric field gradients (23 atoms, 120 k-points): 18 s on 16 vCPUs (AMD EPYC)."]}}